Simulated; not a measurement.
{"formula": "Cs6MgCl8", "space_group": "Fm-3m", "property": "effective masses", "method": {"name": "r²SCAN+rVV10 without spin–orbit coupling or phonons, as the bare bands' conductivity masses, averaged over each edge's carriers at 300 K", "program": "The DFT code and BoltzTraP2 26.3.1", "known_error": "We have no test on bands as narrow as its holes', whose masses depend strongly on the functional, and whose real carriers often hop as small polarons, while in our tests the electrons' masses of 12 semiconductors were 8% off HSE06's."}, "notes": ["The distance to the next band is the least at one k-point, among the states within 0.1 eV of the edge.", "Spin–orbit coupling splits a degenerate valence top, and in our tests on nine cubic crystals made the holes' density-of-states mass 1.8 times lighter.", "The remaining notes are on the crystal's structure and ground state.", "The gap of a halide in r²SCAN+rVV10 is typically 25 to 35% too narrow, by our tests."], "values": {"electron_mass_mₑ": 0.58, "electron_density_of_states_mass_mₑ": 0.57, "effective_density_of_conduction_states_at_300_K_per_cm3": 1.1e+19, "conduction_bottom_at": "Γ", "distance_to_the_next_conduction_band_eV": 1.18, "hole_mass_mₑ": 3.1, "hole_density_of_states_mass_mₑ": 10, "effective_density_of_valence_states_at_300_K_per_cm3": 8.4e+20, "valence_top_at": "X", "distance_to_the_next_valence_band_eV": 0.0}, "structure": {"cell": {"a": 13.493}, "sites": [["Cs", "24d", 0, 0.25, 0.25], ["Mg", "4a", 0, 0, 0], ["Cl", "8c", 0.25, 0.25, 0.25], ["Cl", "24e", 0.1908, 0, 0]], "relaxed_in": "r²SCAN+rVV10", "starting_structure": "a calculated one, made by putting other elements into a structure from the Materials Project or the Crystallography Open Database and relaxing it with the learned potential PET-OMat"}, "ground_state": {"method": "r²SCAN+rVV10", "program": "dft", "energy_above_hull_meV_per_atom": 76, "magnetic_order": "none"}, "notes_on_the_results": {"notes": ["Two bands meet at the valence top, to within 5 meV."]}, "run_times": {"this_property": ["r²SCAN+rVV10 single point with band energies, 2 runs (15 atoms, 16 k-points): 11 s (bands at 1 k-point) and 15 s (bands at 10 k-points) on 4 vCPUs (Intel Xeon).", "r²SCAN+rVV10 single point with band energies, 4 runs (15 atoms, 16 k-points): from 8 s (bands at 73 k-points) to 42 s (bands at 320 k-points) on 16 vCPUs, summing to 77 s.", "BoltzTraP2, band interpolation and Boltzmann transport (15 atoms, 13 bands, 139 irreducible k-points): 6 s on 4 vCPUs (AMD EPYC).", "Together these used 23 vCPU-minutes."]}}